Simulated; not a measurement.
{"formula": "RbLiNp2S4", "space_group": "Cmcm", "property": "altermagnetism and spin splitting", "method": {"name": "r²SCAN", "program": "dft", "known_error": "Its classing of a given order agreed with a second analysis for all 137 antiferromagnets in our tests, and r²SCAN overstated the largest splitting by 40% in the one metal that we set against photoemission (Yang et al., arXiv:2405.12575)."}, "notes": ["The remaining notes are on the crystal's structure and ground state.", "A partly filled 5f shell has several states in r²SCAN, and a calculation can end in one that is up to 0.1 eV per atom above the lowest, with another gap and another ranking of the magnetic orders.", "The moments on neptunium are the spins alone, without the orbital moment, which opposes the spin and is usually as large or larger. The real moments on neptunium, and their order, may be quite different, or they may vanish.", "r²SCAN puts the filled 5f levels of neptunium too high and the empty ones too low, so the real gap may be much wider than r²SCAN's.", "r²SCAN can choose the wrong magnetic order, or give one to a crystal that really has none."], "caution": "Some of these results are doubtful; see the notes after them.", "structure": {"cell": {"a": 4.156, "b": 13.938, "c": 14.189}, "sites": [["Rb", "4c", 0, 0.1061, 0.25], ["Li", "4c", 0, 0.8323, 0.25], ["Np", "8f", 0, 0.3672, 0.059], ["S", "4a", 0, 0, 0], ["S", "4c", 0, 0.4195, 0.25], ["S", "8f", 0, 0.2588, 0.6076]], "relaxed_in": "r²SCAN", "starting_structure": "a calculated one from the Alexandria database"}, "values": {"is_altermagnet": true, "largest_spin_moment_within_a_sphere_μB": 3.66, "wave_type": "d", "mean_splitting_in_the_top_1_eV_of_filled_states_eV": 0.001, "mean_splitting_in_the_bottom_1_eV_of_empty_states_eV": 0.003, "largest_splitting_in_those_filled_states_eV": 0.008, "is_clearly_below_other_sorts_of_order": false, "best_other_order_less_best_altermagnet_meV_per_magnetic_atom": -1.9}, "ground_state": {"method": "r²SCAN", "program": "dft", "energy_above_hull_meV_per_atom": 0, "magnetic_order": "antiferromagnetic", "kind_of_order_is_decided_in_this_method": false}, "notes_on_the_results": {"notes": ["These values belong to the calculated collinear order, which may well not be the real one, and another order would have others. With no atom moved, an order that alternates from cell to cell lies 1.9 meV per Np lower than the order that the search found.", "In the calculated order, spins are parallel out to 4.22 Å, and opposed in all of the Np–Np pairs at 5.42 Å and in none at 5.81 Å. The real crystal's pattern can be another.", "It is an altermagnet, of d-wave type. No translation or inversion takes one spin's atoms to the other's, but a twofold rotation does. So the two spins' bands are split, with a sign that changes across two surfaces through Γ. Of the orders that were searched, the best that isn't an altermagnet lies within 1 meV per Np of it, which is too close to rank. That compares the best order of each sort on the structure and k-points of the search's rougher runs, and so leaves out what each gains by relaxing. An order that alternates from cell to cell is no altermagnet. For each of the 5 distinct ways to double the cell, the one that is most like this order was also run, with no atom moved from this order's own relaxed structure. The lowest of those, which alternates across the (111) planes, lies 1.9 meV per Np lower. The energy that is given for the best other order counts the lowest of the doubled cells too.", "The splittings leave out spin–orbit coupling, and are between each band and the same band of the other spin at its k-point. A mean splitting is over a mesh of 251 k-points that is skewed to keep off the planes where symmetry allows no splitting. The largest splitting found in the top 1 eV of the filled states is 0.008 eV, between −0.41 and −0.41 eV from the valence top, at a point near k = (0.02, 0.59, 0.25). Bands are paired in order of energy, which understates a splitting where they cross. Here k is in the reciprocal axes of the conventional cell.", "The remaining notes are on the crystal's structure and ground state.", "Its orders lie further apart than couplings of spins could put them, mostly by their fillings of the 5f orbitals, so the order is in doubt."]}, "run_times": {"this_property": ["r²SCAN single point with band energies (16 atoms, 96 k-points, bands at 125 k-points, spin-polarised): 2.9 min on 16 vCPUs (Intel Xeon).", "r²SCAN single point, 6 runs (spin-polarised): from 74 s (16 atoms, 96 k-points) to 19 min (32 atoms, 48 k-points) on 16 vCPUs (Intel Xeon), summing to 63 min.", "Together these used 18 vCPU-hours."]}}